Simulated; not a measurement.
{"formula": "SrClF", "space_group": "P4/nmm", "property": "dielectric response", "method": {"name": "r²SCAN perturbation theory, at 0 K", "program": "dft", "known_error": "In our tests against measurements, in r²SCAN, electronic permittivities of main-group and closed-shell compounds were typically 4% too high (65 crystals), and static ones under 20 were 4% off (85, mostly measured at room temperature)."}, "notes": ["The indices and the reflectance, at normal incidence, hold well below the gap and above the vibrations, and the polarisability is by Clausius and Mossotti's relation. A single permittivity is a mean over directions, and the single index and the reflectance follow from the mean electronic permittivity. The principal indices are listed lowest first, and the birefringence is their spread.", "Tensors have x along a and y in the plane of a and b, and a Born tensor is that of the atom at its site's listed position, with a row for each direction of the field.", "The listed frequencies are harmonic, at Γ and transverse, with each degenerate set given once. Stability away from Γ wasn't calculated.", "The remaining notes are on the crystal's structure and ground state.", "The gap of a halide in r²SCAN is typically 25 to 35% too narrow, by our tests."], "structure": {"origin_choice": 2, "cell": {"a": 4.124, "c": 6.98}, "sites": [["Sr", "2c", 0.25, 0.25, 0.2002], ["Cl", "2c", 0.25, 0.25, 0.6453], ["F", "2a", 0.75, 0.25, 0]], "relaxed_in": "r²SCAN", "starting_structure": "a measured one from the Crystallography Open Database"}, "values": {"static_permittivity": 8.13, "electronic_permittivity": 2.76, "ionic_permittivity": 5.37, "refractive_index": 1.66, "principal_refractive_indices": [1.65, 1.667, 1.667], "birefringence": 0.017, "reflectance_below_the_gap": 0.062, "electronic_polarisability_Å3_per_formula_unit": 5.24, "static_permittivity_tensor": [[8.15, 0, 0], [0, 8.15, 0], [0, 0, 8.1]], "electronic_permittivity_tensor": [[2.78, 0, 0], [0, 2.78, 0], [0, 0, 2.72]], "born_charges_e": [{"site": "Sr", "mean": 2.51}, {"site": "Cl", "mean": -1.18, "tensor": [[-1.23, 0, 0], [0, -1.23, 0], [0, 0, -1.06]]}, {"site": "F", "mean": -1.34, "tensor": [[-1.28, 0, 0], [0, -1.28, 0], [0, 0, -1.45]]}], "infrared_active_frequencies_cm-1": [133, 145, 230, 314], "permittivity_that_each_adds": [2.23, 1.52, 1.35, 0.28], "other_optical_frequencies_cm-1": [107, 162, 165, 194, 242, 295], "highest_polar_longitudinal_frequency_cm-1": 376}, "measured": ["The measured refractive index is 1.63, for light polarised along c, on a powder (Swanson et al., NBS Monograph 25, Section 10, 1972).", "The measured refractive index is 1.644, for light polarised in the basal plane, on a powder (Swanson et al., NBS Monograph 25, Section 10, 1972).", "An index that is measured with visible or near-infrared light lies above its long-wavelength limit, and the more so the nearer the light is to the gap.", "Measured: electronic permittivity 2.71 (in the basal plane).", "Measured: refractive index 1.651 (at 589 nm, middle principal value).", "Measured: refractive index 1.627 (tetragonal, at 589 nm, along c).", "Measured: static permittivity 8.2 (in the basal plane).", "Measured: static permittivity 7 (along c)."], "ground_state": {"method": "r²SCAN", "program": "dft", "energy_above_hull_meV_per_atom": 0, "magnetic_order": "none"}, "notes_on_the_results": {"notes": ["Of the 5.37 that the ions add to the mean permittivity, 2.23 comes from the vibration at 133 cm⁻¹ (kinetic energy 75% Cl and 23% Sr), 1.52 from that at 145 cm⁻¹ (66% Cl and 33% Sr) and 1.35 from that at 230 cm⁻¹ (85% F and 15% Sr). The polar vibrations' mean frequency, weighted by what each adds and taken over inverse squares, is 154 cm⁻¹.", "The lowest optical vibration's kinetic energy is 89% Sr, and the highest one's 85% F.", "The structure's symmetry forbids piezoelectricity."]}, "run_times": {"this_property": ["r²SCAN DFPT Γ-point phonons, permittivity and Born charges with their ground state (6 atoms, 72 k-points, further k-points of its own for the field's response): 15 s on 4 vCPUs (AMD EPYC)."]}}